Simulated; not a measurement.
{"material": "amorphous Zr₅₀Nb₂₉Ta₁₄Ni₇", "family": "amorphous metals", "design": {"base": "Zr", "second": "Ni", "second_percent": 7, "third": "Ta", "third_percent": 14, "fourth": "Nb", "fourth_percent": 29}, "nominal_atomic_percent": {"Nb": 29.0, "Ni": 7.0, "Ta": 14.0, "Zr": 50.0}, "method": "One cell of this glass, which learned potentials quenched from the melt and DFT then relaxed. One cell's values scatter about the glass's. So fast a quench leaves more disorder than a real glass has, and the composition may really crystallise or unmix. VASP then calculated the cells in r²SCAN at one k-point, without spin. A cell counts as relaxed if no force is over 0.15 eV/Å. For the moduli, our DFT code relaxed the atoms of this cell further, to a tolerance of 0.01 eV/Å, in r²SCAN at one k-point, at VASP's volume and with spin treated as in VASP. No atom moved by more than 0.04 Å. Our DFT code then relaxed the atoms again under each of six strains, at ±1%. A cell gives no moduli if an atom then moves by over 0.15 Å. One k-point is coarse for a metal, so a finer mesh could move the moduli either way. The moduli are Voigt's averages, an upper bound. Neighbours are counted within the mean of their solid-angle shells, and their means are over the atoms. The mean bond length averages each kind of bond's median. The formation energy is from the elements' crystals and molecules, whose runs had their own cutoff and k-meshes, with no correction.", "check_against_measurements": {"summary": "Against measurements on amorphous metals, this method's mean error, and its root-mean-square error in a change, were: density 3% high and 9% (31 cases); Young's modulus 9% low and 17% (58 cases, and 2 with no value). Over amorphous materials of all sorts, they were 1% high and 2% for 50 bond lengths, and 1% high and 13% for 53 coordination numbers. No formation energy or thermal conductivity was compared. Magnetisations were compared almost only for alloys rich in Fe, Co and Ni. The spins start parallel, so a dilute alloy can keep a moment here and really be no ferromagnet, as Co₄₅Y₅₅ did, with 0.12 T. Moduli for which DFT relaxed the atoms under strain, as here, weren't compared with measurements. In those that were, a learned potential proposed how the atoms shift, which relaxes them less fully, and so gives stiffer values. So this record's method is probably further below measured moduli, on average, than that comparison shows.", "properties": {"density": {"bar": "missed, with an error in a change of 9%, against a bar of 5.5% and 80% for predicting no change", "least_change_taken_as_resolved": "10%"}, "Young's modulus": {"bar": "unchecked", "least_change_taken_as_resolved": "22%"}}}, "atoms_in_the_cell": {"Nb": 28, "Ni": 7, "Ta": 14, "Zr": 49}, "density_g_per_cm3": 8.392, "youngs_modulus_gpa": 72.119, "mean_coordination": 12.571, "mean_bond_length_angstrom": 3.083, "formation_energy_ev_per_atom": 0.095, "bulk_modulus_gpa": 121.703, "shear_modulus_gpa": 25.734, "failures": [], "structure_from_the_learned_potential": {"cubic_cell_side_angstrom": 12.577, "positions_angstrom": {"Nb": [[1.036, 3.787, 11.727], [9.439, 7.402, 11.804], [2.52, 3.42, 9.61], [10.109, 9.553, 3.667], [0.177, 8.974, 2.246], [3.644, 5.511, 2.584], [10.908, 2.834, 11.668], [9.134, 12.255, 2.98], [4.86, 10.428, 8.759], [2.026, 0.863, 2.68], [2.288, 10.909, 3.549], [7.975, 7.853, 9.487], [11.334, 1.584, 6.721], [10.887, 7.206, 9.411], [7.923, 10.766, 5.175], [10.872, 7.165, 4.531], [6.684, 2.861, 5.214], [7.008, 9.96, 2.523], [12.275, 6.827, 6.874], [5.415, 4.033, 0.687], [9.912, 1.653, 1.338], [3.532, 5.237, 11.927], [6.824, 5.267, 6.252], [10.916, 12.4, 12.223], [5.577, 12.459, 6.938], [9.137, 2.394, 4.05], [1.935, 3.625, 1.794], [2.708, 8.684, 12.405]], "Ni": [[3.261, 8.373, 8.561], [4.481, 9.794, 1.833], [9.618, 11.64, 7.765], [5.7, 1.047, 12.081], [6.736, 5.76, 8.962], [12.155, 11.107, 10.526], [6.832, 10.164, 10.273]], "Ta": [[10.972, 7.072, 1.712], [6.475, 0.313, 4.159], [7.224, 8.944, 12.291], [12.059, 11.652, 2.67], [0.798, 12.517, 5.236], [5.537, 7.57, 3.883], [6.892, 6.024, 11.662], [7.483, 10.318, 7.806], [9.044, 5.088, 4.171], [0.211, 1.529, 0.807], [10.687, 11.795, 5.284], [9.287, 3.377, 6.819], [6.475, 4.999, 3.174], [3.644, 0.486, 4.986]], "Zr": [[3.837, 0.591, 9.494], [1.331, 6.478, 0.913], [9.618, 10.298, 10.213], [5.095, 7.333, 0.994], [9.011, 4.75, 10.033], [1.626, 6.512, 10.085], [3.212, 1.713, 12.406], [4.726, 12.281, 2.028], [11.901, 3.981, 8.901], [5.793, 7.97, 7.125], [8.013, 2.221, 11.581], [2.193, 10.542, 10.13], [0.211, 9.489, 5.226], [4.904, 7.859, 10.476], [7.761, 11.912, 0.154], [8.007, 7.873, 5.088], [8.801, 4.56, 0.929], [9.952, 9.893, 0.913], [12.236, 11.589, 7.95], [5.029, 10.276, 4.927], [1.57, 1.593, 7.512], [4.192, 5.278, 5.274], [2.866, 8.299, 3.073], [6.915, 0.066, 9.655], [4.765, 10.963, 11.852], [7.056, 2.043, 1.888], [8.14, 7.308, 2.055], [11.521, 5.622, 11.776], [10.187, 9.122, 6.992], [1.768, 4.875, 7.186], [1.874, 3.055, 4.745], [12.353, 8.767, 11.744], [4.263, 2.755, 7.034], [0.565, 8.837, 8.404], [11.597, 4.322, 5.564], [0.962, 6.127, 4.005], [4.308, 5.615, 8.445], [10.02, 1.172, 9.373], [0.595, 1.008, 10.444], [9.339, 6.137, 7.263], [2.767, 7.819, 6.196], [8.305, 0.733, 6.553], [11.843, 1.752, 3.695], [4.453, 2.658, 3.188], [11.607, 4.243, 2.136], [1.551, 11.355, 0.45], [2.66, 10.966, 6.932], [7.018, 2.97, 8.321], [5.35, 3.414, 10.488]]}}, "structure_relaxed_by_dft": {"cubic_cell_side_angstrom": 12.561, "positions_angstrom": {"Nb": [[0.999, 3.847, 11.82], [9.349, 7.411, 11.65], [2.507, 3.285, 9.637], [10.126, 9.562, 3.643], [0.202, 8.94, 2.279], [3.662, 5.536, 2.653], [10.821, 2.837, 11.751], [9.17, 12.24, 2.97], [4.773, 10.325, 8.7], [2.07, 0.904, 2.654], [2.231, 10.911, 3.502], [7.863, 7.808, 9.312], [11.332, 1.566, 6.866], [10.913, 7.168, 9.398], [7.801, 10.667, 5.1], [10.806, 7.211, 4.523], [6.768, 2.877, 5.198], [7.016, 9.991, 2.389], [12.255, 6.815, 6.837], [5.42, 3.944, 0.712], [9.964, 1.632, 1.421], [3.589, 5.215, 11.967], [6.868, 5.331, 6.139], [10.938, 12.365, 12.174], [5.513, 12.35, 6.949], [9.213, 2.287, 4.126], [1.997, 3.657, 1.806], [2.8, 8.596, 12.36]], "Ni": [[3.068, 8.201, 8.538], [4.538, 9.785, 1.79], [9.628, 11.626, 7.793], [5.659, 0.99, 12.057], [6.718, 5.665, 8.848], [12.17, 11.048, 10.507], [6.801, 10.143, 10.203]], "Ta": [[11.0, 7.147, 1.666], [6.499, 0.328, 4.198], [7.292, 8.973, 12.221], [12.083, 11.668, 2.627], [0.805, 12.468, 5.239], [5.622, 7.705, 3.8], [6.77, 5.826, 11.453], [7.467, 10.28, 7.784], [9.139, 5.019, 4.129], [0.232, 1.499, 0.849], [10.659, 11.863, 5.259], [9.298, 3.315, 6.783], [6.474, 5.093, 3.187], [3.629, 0.514, 5.005]], "Zr": [[3.723, 0.495, 9.485], [1.346, 6.517, 0.936], [9.638, 10.241, 10.169], [5.292, 7.239, 1.002], [9.025, 4.641, 10.075], [1.576, 6.542, 10.163], [3.197, 1.708, 12.41], [4.731, 12.341, 2.02], [11.901, 3.936, 9.018], [5.685, 8.004, 7.055], [7.818, 2.318, 11.593], [2.172, 10.405, 10.131], [0.188, 9.518, 5.203], [4.886, 7.838, 10.459], [7.828, 11.973, 0.088], [8.025, 7.816, 5.139], [8.738, 4.634, 0.861], [9.965, 9.948, 0.851], [12.234, 11.61, 7.984], [4.919, 10.293, 4.869], [1.578, 1.603, 7.471], [4.27, 5.366, 5.338], [2.933, 8.332, 3.029], [6.83, 0.056, 9.606], [4.808, 10.912, 11.873], [7.113, 2.097, 1.959], [8.259, 7.405, 2.107], [11.454, 5.632, 11.765], [10.141, 9.114, 6.957], [1.759, 4.94, 7.335], [2.0, 3.193, 4.779], [12.323, 8.739, 11.754], [4.278, 2.757, 7.083], [0.417, 8.859, 8.392], [11.621, 4.325, 5.678], [0.878, 6.13, 3.942], [4.276, 5.652, 8.44], [9.905, 1.163, 9.436], [0.518, 1.03, 10.437], [9.355, 6.031, 7.32], [2.696, 7.813, 6.14], [8.272, 0.661, 6.578], [11.951, 1.855, 3.762], [4.479, 2.679, 3.233], [11.584, 4.25, 2.057], [1.584, 11.346, 0.406], [2.602, 10.917, 6.937], [7.037, 2.988, 8.311], [5.184, 3.367, 10.385]]}}, "run_times": ["tight r²SCAN relaxation in our DFT code, 6 runs (98 to 102 atoms): 60 to 182 s each on 16 vCPUs (AMD EPYC, Intel Xeon).", "r²SCAN relaxations in our DFT code at a strain of each sign, 22 runs (98 to 102 atoms): 109 to 258 s each on 16 vCPUs (AMD EPYC, Intel Xeon)."]}